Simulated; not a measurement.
{"series": "Al0.67Sc0.33N with n Y on cation sites, in a cell of 48 formula units, as a film at +1% strain", "what_changes": "the number n", "about": "These values are gathered from the members' own records, and the series may have further members that aren't given here. A pair of members is compared in the methods that have both. The methods disagree on it if two put it in opposite orders, each by more than any stated margin, and it's otherwise too close to tell if one is within that margin. Signs are counted likewise. A percentage is null where the mean size is within the margin. Agreement between methods doesn't show that they're right.", "quantities": [{"quantity": "the wurtzite phase's gap, in eV", "methods_and_checks": ["DFT, from structures that the learned potential PET-MAD proposed. Each semilocal functional has its own relaxations, and any other method is a single point on those of r²SCAN+rVV10. A film is a bulk cell, strained from its own composition's stress-free wurtzite phase. The gap counts a defect's level. The nearest checks against measurements follow. The HSE06 gap, against AlScN, AlBN, AlYN and ZnMgO films: 12% off on 13 values (mark 10%); the changes are 39% off; 7 of 8 go the right way. This missed our marks."], "members": [{"member": "n = 0 (Al32Sc16N48)", "r²SCAN+rVV10": 3.45, "r²SCAN": 3.51, "PBEsol": 2.93, "LDA": 2.84, "HSE06": 4.32}, {"member": "n = 4 (Al28Sc16Y4N48)", "r²SCAN+rVV10": 3.38, "r²SCAN": 3.44, "PBEsol": 2.86, "LDA": 2.78, "HSE06": 4.19}, {"member": "n = 8 (Al24Sc16Y8N48)", "r²SCAN+rVV10": 2.91, "r²SCAN": 3.01, "PBEsol": 2.32, "LDA": 2.18, "HSE06": 3.7}], "agreement": {"margin": 0.03, "all methods": {"on_each_member's_sign": {"agree": 3, "disagree": 0}, "on_each_pair's_order": {"agree": 3, "disagree": 0}}, "r²SCAN against r²SCAN+rVV10": {"on_each_member's_sign": {"agree": 3, "disagree": 0}, "on_each_pair's_order": {"agree": 3, "disagree": 0}, "mean_difference": 0.0733, "mean_absolute_difference_as_percent_of_the_mean_size": 2.3, "mean_absolute_difference_in_changes_between_members_as_percent_of_their_mean_size": 7.4}, "PBEsol against r²SCAN+rVV10": {"on_each_member's_sign": {"agree": 3, "disagree": 0}, "on_each_pair's_order": {"agree": 3, "disagree": 0}, "mean_difference": -0.543, "mean_absolute_difference_as_percent_of_the_mean_size": 16.7, "mean_absolute_difference_in_changes_between_members_as_percent_of_their_mean_size": 13.0}, "LDA against r²SCAN+rVV10": {"on_each_member's_sign": {"agree": 3, "disagree": 0}, "on_each_pair's_order": {"agree": 3, "disagree": 0}, "mean_difference": -0.647, "mean_absolute_difference_as_percent_of_the_mean_size": 19.9, "mean_absolute_difference_in_changes_between_members_as_percent_of_their_mean_size": 24.1}, "HSE06 against r²SCAN+rVV10": {"on_each_member's_sign": {"agree": 3, "disagree": 0}, "on_each_pair's_order": {"agree": 3, "disagree": 0}, "mean_difference": 0.823, "mean_absolute_difference_as_percent_of_the_mean_size": 25.4, "mean_absolute_difference_in_changes_between_members_as_percent_of_their_mean_size": 14.8}}}, {"quantity": "the barrier to uniform reversal by the layered hexagonal structure, in meV per formula unit", "methods_and_checks": ["DFT, from structures that the learned potential PET-MAD proposed. Each semilocal functional has its own relaxations, and any other method is a single point on those of r²SCAN+rVV10. A film is a bulk cell, strained from its own composition's stress-free wurtzite phase. A barrier is its top over the starting state, so it leaves out the larger climb from any lower structure on the way. Barriers have no measured values. The nearest checks against measurements follow, for r²SCAN+rVV10. The steepest slope of a uniform reversal's energy against its polarisation, in stress-free cells, against alloy films' coercive fields: 4.0 times as large on 9 values (mark 50%). This missed our marks. In clamped AlScN it's 6 times. Films switch by nuclei and moving walls. That slope's relative changes, against those of coercive fields: the changes are 39% off; 12 of 14 go the right way. This met our marks."], "members": [{"member": "n = 0 (Al32Sc16N48)", "r²SCAN+rVV10": 166.7, "r²SCAN": 178.9, "PBEsol": 126.6, "LDA": 116.9, "HSE06": 166.0}, {"member": "n = 4 (Al28Sc16Y4N48)", "r²SCAN+rVV10": 166.5, "r²SCAN": 177.6, "PBEsol": 126.3, "LDA": 119.7, "HSE06": 164.2}, {"member": "n = 8 (Al24Sc16Y8N48)", "r²SCAN+rVV10": 131.5, "r²SCAN": 143.6, "PBEsol": 93.0, "LDA": 85.5, "HSE06": 128.9}], "agreement": {"margin": 2.0, "all methods": {"on_each_member's_sign": {"agree": 3, "disagree": 0}, "on_each_pair's_order": {"agree": 2, "disagree": 0, "too_close_to_tell": 1}}, "r²SCAN against r²SCAN+rVV10": {"on_each_member's_sign": {"agree": 3, "disagree": 0}, "on_each_pair's_order": {"agree": 2, "disagree": 0, "too_close_to_tell": 1}, "mean_difference": 11.8, "mean_absolute_difference_as_percent_of_the_mean_size": 7.6, "mean_absolute_difference_in_changes_between_members_as_percent_of_their_mean_size": 3.1}, "PBEsol against r²SCAN+rVV10": {"on_each_member's_sign": {"agree": 3, "disagree": 0}, "on_each_pair's_order": {"agree": 2, "disagree": 0, "too_close_to_tell": 1}, "mean_difference": -39.6, "mean_absolute_difference_as_percent_of_the_mean_size": 25.6, "mean_absolute_difference_in_changes_between_members_as_percent_of_their_mean_size": 4.8}, "LDA against r²SCAN+rVV10": {"on_each_member's_sign": {"agree": 3, "disagree": 0}, "on_each_pair's_order": {"agree": 2, "disagree": 0, "too_close_to_tell": 1}, "mean_difference": -47.5, "mean_absolute_difference_as_percent_of_the_mean_size": 30.7, "mean_absolute_difference_in_changes_between_members_as_percent_of_their_mean_size": 10.8}, "HSE06 against r²SCAN+rVV10": {"on_each_member's_sign": {"agree": 3, "disagree": 0}, "on_each_pair's_order": {"agree": 2, "disagree": 0, "too_close_to_tell": 1}, "mean_difference": -1.87, "mean_absolute_difference_as_percent_of_the_mean_size": 1.2, "mean_absolute_difference_in_changes_between_members_as_percent_of_their_mean_size": 5.4}}}, {"quantity": "the barrier on the lowest free path found, in meV per formula unit", "methods_and_checks": ["DFT, from structures that the learned potential PET-MAD proposed. Each semilocal functional has its own relaxations, and any other method is a single point on those of r²SCAN+rVV10. A film is a bulk cell, strained from its own composition's stress-free wurtzite phase. A barrier is its top over the starting state, so it leaves out the larger climb from any lower structure on the way. On a free path the rows of atoms needn't reverse in step, so its barrier depends on the cell's size. The main method is r²SCAN+rVV10. The other methods have only the saddle that is highest in the main one. Barriers have no measured values. The nearest checks against measurements follow, for r²SCAN+rVV10. The steepest slope of a uniform reversal's energy against its polarisation, in stress-free cells, against alloy films' coercive fields: 4.0 times as large on 9 values (mark 50%). This missed our marks. In clamped AlScN it's 6 times. Films switch by nuclei and moving walls. That slope's relative changes, against those of coercive fields: the changes are 39% off; 12 of 14 go the right way. This met our marks."], "members": [{"member": "n = 0 (Al32Sc16N48)", "r²SCAN+rVV10": 55.3, "r²SCAN": 53.8, "PBEsol": 52.2, "LDA": 52.7, "HSE06": 52.5}, {"member": "n = 4 (Al28Sc16Y4N48)", "r²SCAN+rVV10": 53.7, "r²SCAN": 53.5, "PBEsol": 47.9, "LDA": 47.3, "HSE06": 51.7}, {"member": "n = 8 (Al24Sc16Y8N48)", "r²SCAN+rVV10": 38.5, "r²SCAN": 38.8, "PBEsol": 33.0, "LDA": 31.9, "HSE06": 36.7}], "agreement": {"margin": 2.0, "all methods": {"on_each_member's_sign": {"agree": 3, "disagree": 0}, "on_each_pair's_order": {"agree": 2, "disagree": 0, "too_close_to_tell": 1}}, "r²SCAN against r²SCAN+rVV10": {"on_each_member's_sign": {"agree": 3, "disagree": 0}, "on_each_pair's_order": {"agree": 2, "disagree": 0, "too_close_to_tell": 1}, "mean_difference": -0.467, "mean_absolute_difference_as_percent_of_the_mean_size": 1.4, "mean_absolute_difference_in_changes_between_members_as_percent_of_their_mean_size": 10.7}, "PBEsol against r²SCAN+rVV10": {"on_each_member's_sign": {"agree": 3, "disagree": 0}, "on_each_pair's_order": {"agree": 2, "disagree": 0, "too_close_to_tell": 1}, "mean_difference": -4.8, "mean_absolute_difference_as_percent_of_the_mean_size": 9.8, "mean_absolute_difference_in_changes_between_members_as_percent_of_their_mean_size": 16.1}, "LDA against r²SCAN+rVV10": {"on_each_member's_sign": {"agree": 3, "disagree": 0}, "on_each_pair's_order": {"agree": 2, "disagree": 0, "too_close_to_tell": 1}, "mean_difference": -5.2, "mean_absolute_difference_as_percent_of_the_mean_size": 10.6, "mean_absolute_difference_in_changes_between_members_as_percent_of_their_mean_size": 23.8}, "HSE06 against r²SCAN+rVV10": {"on_each_member's_sign": {"agree": 3, "disagree": 0}, "on_each_pair's_order": {"agree": 2, "disagree": 0, "too_close_to_tell": 1}, "mean_difference": -2.2, "mean_absolute_difference_as_percent_of_the_mean_size": 4.5, "mean_absolute_difference_in_changes_between_members_as_percent_of_their_mean_size": 6.0}}}, {"quantity": "the polarisation that reverses by the layered hexagonal structure, in μC/cm²", "methods_and_checks": ["DFT, from structures that the learned potential PET-MAD proposed. Each semilocal functional has its own relaxations, and any other method is a single point on those of r²SCAN+rVV10. A film is a bulk cell, strained from its own composition's stress-free wurtzite phase. The nearest checks against measurements follow, for r²SCAN+rVV10. The polarisation, against the remanent one of AlScN, AlBN, AlYN, AlGdN, GaScN and ZnMgO films: 7% off on 15 values (mark 10%); the changes are 37% off; 6 of 6 go the right way. This met our marks."], "members": [{"member": "n = 0 (Al32Sc16N48)", "r²SCAN+rVV10": 103.2, "r²SCAN": 104.4, "PBEsol": 100.3, "LDA": 99.8}, {"member": "n = 4 (Al28Sc16Y4N48)", "r²SCAN+rVV10": 94.1, "r²SCAN": 95.4, "PBEsol": 90.7, "LDA": 89.9}, {"member": "n = 8 (Al24Sc16Y8N48)", "r²SCAN+rVV10": 81.4, "r²SCAN": 83.7, "PBEsol": 76.2, "LDA": 73.9}], "agreement": {"margin": 0.3, "all methods": {"on_each_member's_sign": {"agree": 3, "disagree": 0}, "on_each_pair's_order": {"agree": 3, "disagree": 0}}, "r²SCAN against r²SCAN+rVV10": {"on_each_member's_sign": {"agree": 3, "disagree": 0}, "on_each_pair's_order": {"agree": 3, "disagree": 0}, "mean_difference": 1.6, "mean_absolute_difference_as_percent_of_the_mean_size": 1.7, "mean_absolute_difference_in_changes_between_members_as_percent_of_their_mean_size": 5.0}, "PBEsol against r²SCAN+rVV10": {"on_each_member's_sign": {"agree": 3, "disagree": 0}, "on_each_pair's_order": {"agree": 3, "disagree": 0}, "mean_difference": -3.83, "mean_absolute_difference_as_percent_of_the_mean_size": 4.1, "mean_absolute_difference_in_changes_between_members_as_percent_of_their_mean_size": 10.6}, "LDA against r²SCAN+rVV10": {"on_each_member's_sign": {"agree": 3, "disagree": 0}, "on_each_pair's_order": {"agree": 3, "disagree": 0}, "mean_difference": -5.03, "mean_absolute_difference_as_percent_of_the_mean_size": 5.4, "mean_absolute_difference_in_changes_between_members_as_percent_of_their_mean_size": 18.8}}}]}